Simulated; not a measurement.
{"formula": "Ti3NbRu4", "space_group": "Pmmm", "property": "plasma frequency and Fermi velocity", "method": {"name": "r²SCAN", "program": "The DFT code and BoltzTraP2 26.3.1", "known_error": "In our tests on 28 metals, its plasma frequencies missed the measured ones by 13% in the median and were mostly too high, most of all in the magnets Fe and FeSn, at 1.7 and 2.6 times the measured."}, "notes": ["BoltzTraP2 interpolated the bands from 304 irreducible k-points. The sums over the Fermi surface are at 300 K, without spin–orbit coupling. The plasma frequency is Drude's, unscreened. All electrons are taken to have one mean free path λ, which isn't calculated. Correlations that make electrons heavier are left out."], "structure": {"cell": {"a": 3.089, "b": 4.373, "c": 8.74}, "sites": [["Ti", "1a", 0, 0, 0], ["Ti", "2r", 0, 0.5, 0.2456], ["Nb", "1c", 0, 0, 0.5], ["Ru", "1f", 0.5, 0.5, 0], ["Ru", "1h", 0.5, 0.5, 0.5], ["Ru", "2s", 0.5, 0, 0.2466]], "relaxed_in": "r²SCAN", "starting_structure": "a calculated one from the Alexandria database"}, "values": {"plasma_frequency_eV": 4.4, "rms_fermi_velocity_1e5_m_per_s": 5.86, "resistivity_times_mean_free_path_1e-16_ohm_m2": 15.4, "lowest_plasma_frequency_eV": 3.74, "highest_plasma_frequency_eV": 4.73, "resistivity_times_mean_free_path_along_best_axis_1e-16_ohm_m2": 13.4, "resistivity_times_mean_free_path_along_worst_axis_1e-16_ohm_m2": 21.0}, "ground_state": {"method": "r²SCAN", "program": "dft", "energy_above_hull_meV_per_atom": 14, "magnetic_order": "none"}, "notes_on_the_results": {"notes": ["The plasma frequency is 4.73 eV along a, 4.65 along b and 3.74 along c, with a root mean square of 4.40. On their own k-mesh, these sums have 0.32 states per eV and atom at the Fermi level.", "The resistivity times λ is 13.4 × 10⁻¹⁶ Ω m² along a, 13.8 along b and 21.0 along c, with a harmonic mean of 15.4."]}, "run_times": {"this_property": ["r²SCAN single point with band energies (8 atoms, 378 k-points, bands at 120 k-points): 23 s on 4 vCPUs (AMD EPYC).", "r²SCAN single point with band energies, 2 runs (8 atoms, 378 k-points): 9 s (bands at 304 k-points) and 11 s (bands at 320 k-points) on 16 vCPUs (AMD EPYC).", "BoltzTraP2, band interpolation and Boltzmann transport, 2 runs (8 atoms): 12 s (12 bands, 304 irreducible k-points) and 13 s (11 bands, 120 irreducible k-points) on 4 vCPUs (AMD EPYC).", "Together these used 8.5 vCPU-minutes."]}}